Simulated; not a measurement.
{"step": "Ir(Me-amd)(CO)2* → Ir(CH3NC(CH3)NCH2)(CO)2* + H*", "covered_by": "CO*, 9 in the cell, or 5.6 a nm²", "abbreviations": {"Me-amd": "N,N'-dimethylacetamidinate, C4H9N2"}, "face": "Ir(111)", "about": "Part of a network of reactions for the thermal atomic layer deposition of Ir on itself. The slab was cut from the crystal at rev-vdW-DF2's lattice (a = 3.859 Å), and is 11.1 Å thick, with its lowest 67% of atoms held. In rev-vdW-DF2's tests of this slab with Cl, CO and an adatom, a finer k-mesh than the energies' moved an energy of adsorption by up to 0.02 eV (1.0%), a wider cell (where the site was the same) by 0.05 eV (2.3%), and more held layers by 0.06 eV (2.9%), where the percentages are of those energies' mean size.", "method": "Plane-wave PAW DFT in our DFT code. rev-vdW-DF2 made the structures and vibrations, from starts that learned potentials proposed, and r²SCAN+rVV10, optB88-vdW and RPBE are single points on those structures. optB88-vdW is close kin to rev-vdW-DF2, so their agreement shows little. RPBE has no dispersion, so it binds large fragments too weakly, to the slab and to each other. A star marks what is adsorbed. Energies are electronic, with no zero-point energy unless they say so. PET-MAD ran with D3 dispersion. The slab is Ir150, with its lowest 100 atoms held, in a cell of 1.61 nm² by 27.5 Å, with a dipole correction. Its k-mesh is 2×2 shifted for structures and 3×3 shifted for energies, which are extrapolated from a Gaussian smearing of 0.2 eV. Each energy had a search for lower electronic states. rev-vdW-DF2's also tested for a magnet, and the other methods have spin only where it found one. In a bond or a structure the slab's atoms are marked (s) and the layer's (l), and z is from the slab's highest atom under the layer alone. Atoms count as bonded within 1.22 times the sum of their covalent radii plus 0.1 Å, and hollows of different stacking aren't told apart. Wavenumbers are with the slab held still, so by the reduced mass the stretch of a bond to one of its atoms is too low, by up to about half where that atom is much the lighter. The layer is held still too, so the stretch of a heavy atom's bond to one of its light atoms can be several times too low. The layer's copies are spectators, and whatever the equation names is added to them. Every structure has that same count, which stay whole on the slab but are arranged anew, and its energy is taken against the layer alone, as its own search arranged it, which needn't be the lowest way. What is added can squeeze the spectators into the rest of a small cell, which can cost more than on a wide face at this coverage. Only a metal atom that is added, bare or in a complex, may bond to spectators, and not if one of its ligands is their like. Any other bond to one counts as another species, and so as another step. Whether such a layer would form, or last at a process's temperature, isn't tested here. Each reactant and product is at its lowest found, in a cell of its own with the whole layer. But Ir(Me-amd)(CO)2* was sought by landing the free molecule, so a lower form may lie behind a barrier. A path may pass through such a form, and the values still count from the given one.", "the_layer_alone_in_rev-vdW-DF2": {"copies_by_their_bonds": {"C to 1 Ir": 9}}, "search": "The learned potential PET-MAD began 18 scans and 40 guesses with the bonds half made, tried tops in 64 further arrangements of the spectators, and refined the lowest. DFT tried 3 of its lowest paths, and a lower one may exist. Moves between sites, of the spectators too, are taken to be faster than the step.", "known_errors": ["Against 15 barriers of small molecules on Ru, Rh, Ir and NiAl, derived from measurements (three are those of functionals that match molecular beams, one of them RPBE), the mean absolute error was 0.41 eV (46% of the mean size) in rev-vdW-DF2, 0.50 (55%) in r²SCAN+rVV10, 0.35 (39%) in optB88-vdW and 0.16 (18%) in RPBE. On average rev-vdW-DF2 put the 7 from the gas 0.56 eV (77%) too low, the 5 splittings on the surface 0.29 eV (31%) too low and the 3 recombinations 0.28 eV (22%) too high. In rev-vdW-DF2, 29 differences between them of over 0.2 eV (0.87 on average) were 58% off, and 86% had the right sign. So rev-vdW-DF2 missed our pass mark (0.2 eV and 25%, with differences under 50% off and 85% right in sign). RPBE met it. Trends between faces are barely tested. No measured case had a halogen, a precursor or a large ligand, or was on Mo or a silicide.", "In all 26 whole reactions that were checked against tabulated enthalpies (of metal halides, carbonyls and RuO₄), all four methods put the way from the gaseous precursor to the film too far uphill, by a mean 1.6 to 1.9 eV a molecule (47% to 57% of the mean size). Their spread doesn't show this error, and how it's shared among the steps is unknown.", "That check is of clean faces. Among spectators only two values were checked, water's binding among O on Ru and CO's barrier to burning among O on Rh (with 0.44 of a layer, against the measured 0.5), and the mean absolute error was 0.18 eV (20% of the mean size) in rev-vdW-DF2, 0.33 (37%) in r²SCAN+rVV10, 0.18 (21%) in optB88-vdW and 0.27 (30%) in RPBE. These are too few for a pass.", "A lower arrangement may exist. A fragment that is no step's reactant has seldom had such a start.", "Of 161 random states and tops on covered faces, a search twice as long from another seed found one lower by over 0.1 eV for 29 (18%), by 1.12 eV at most, and only a higher one for 25. It found one for 1 of the 2 that had none.", "In 14 random cases with no spin in the narrower cells, VASP's r²SCAN+rVV10 gave the saddles' heights over their two ends within 0.008 eV of this program's on average (1.0% of their mean size), and 0.04 eV at worst."], "outcome": "The top is a saddle that was converged on DFT's forces, with a negative curvature along its mode. DFT relaxations from its two sides gave the structures before and after it. Those could stop at 0.05 eV/Å, so either may be a shelf and no true minimum.", "top_above_the_reactants_eV": {"covered": {"rev-vdW-DF2": 0.88, "r²SCAN+rVV10": 0.67, "optB88-vdW": 0.93, "RPBE": 1.33, "range": "0.66 eV, 69% of their mean size (0.26 eV without RPBE)"}, "clean": {"rev-vdW-DF2": 0.47, "r²SCAN+rVV10": 0.4, "optB88-vdW": 0.52, "RPBE": 1.27}}, "top_above_the_free_molecule_eV": {"covered": {"rev-vdW-DF2": -1.69, "r²SCAN+rVV10": -2.43, "optB88-vdW": -1.59, "RPBE": 1.98, "range": "4.41 eV, 229% of their mean size (0.84 eV without RPBE)", "signs": "differ, but only by RPBE's"}, "clean": {"rev-vdW-DF2": -2.92, "r²SCAN+rVV10": -3.56, "optB88-vdW": -2.84, "RPBE": -0.19}}, "rise_of_the_top_from_the_clean_face_eV": {"rev-vdW-DF2": 1.23, "r²SCAN+rVV10": 1.13, "optB88-vdW": 1.25, "RPBE": 2.16, "range": "1.03 eV, 71% of their mean size (0.12 eV without RPBE)", "signs": "agree"}, "rates": {"about": "By transition-state theory, at kT/h over the highest in free energy of the top and the two sides, with no tunnelling, diffusion or count of equivalent paths. Where two fragments meet, a constant is per site, and is to be multiplied by both coverages. The adsorbate's atoms vibrate harmonically on a rigid slab, with imaginary modes and those under 50 cm⁻¹ raised to that, which understates the entropy of what is loosely bound. They leave out the layer's own vibrations and the entropy of its arrangements. The products apart have no energy here, so no rise to them is counted.", "°C": [200, 300, 400], "forward": {"rev-vdW-DF2_zero_point_change_to_the_top_eV": -0.09, "rev-vdW-DF2_prefactor_over_the_top_at_300_°C_per_s": "1.9e+11", "log10_rate_constant_per_s": {"rev-vdW-DF2": [2.9, 4.3, 5.4], "r²SCAN+rVV10": [5.1, 6.1, 6.9], "optB88-vdW": [2.3, 3.8, 4.9], "RPBE": [-1.9, 0.4, 2.0], "range": [7.0, 5.7, 4.9], "range_without_RPBE": [2.8, 2.3, 2.0]}}, "from_the_gas": {"about": "Of an ideal gas that is trapped at every collision, and then either leaves or takes this step, on 15 sites a nm². It assumes a free way to where the path begins, which may be a ready hole in the layer, so the real chance may be orders of magnitude lower.", "collisions_per_site_and_s_at_10_Pa": [4400.0, 4000.0, 3700.0], "log10_chance_per_collision_if_the_way_in_is_free": {"rev-vdW-DF2": [0.0, 0.0, 0.0], "r²SCAN+rVV10": [0.0, 0.0, 0.0], "optB88-vdW": [0.0, 0.0, 0.0], "RPBE": [-30.1, -26.4, -23.9], "range": [30.1, 26.4, 23.9], "range_without_RPBE": [0.0, 0.0, 0.0]}}}, "in_rev-vdW-DF2": {"apart": {"Ir(Me-amd)(CO)2*": "Ir to 3 Ir; N to 1 Ir; C to 1 Ir", "H*": "H to 1 Ir"}, "along_the_path": {"before": {"eV_against_the_top_on_the_structures_mesh": -0.75, "parting_C13–H14_Å": 1.11, "bonded": "Ir to 1 Ir; N to 1 Ir (×2); C to 1 Ir"}, "top": {"eV_against_the_top_on_the_structures_mesh": 0.0, "parting_C13–H14_Å": 1.53, "bonded": "Ir to 2 Ir; N to 1 Ir (×2); C to 1 Ir (×2); H to 1 Ir"}, "after": {"eV_against_the_top_on_the_structures_mesh": -0.66, "parting_C13–H14_Å": 2.66, "bonded": "Ir to 2 Ir; N to 1 Ir (×2); C to 1 Ir (×2); H to 3 Ir"}}, "at_the_top": {"bonds_to_the_slab_Å": {"Ir1–Ir(s)": [2.91, 2.95], "N6–Ir(s)": [2.1], "C7–Ir(s)": [2.12], "N12–Ir(s)": [2.15], "C13–Ir(s)": [2.37], "H14–Ir(s)": [1.64]}, "own_bonds_Å": {"Ir1–N6": 2.1, "C2–N6": 1.47, "N6–C7": 1.5, "C7–C8": 1.52, "Ir1–N12": 2.08, "C7–N12": 1.48, "N12–C13": 1.42, "Ir1–C17": 1.86, "C17–O18": 1.15, "Ir1–C19": 1.87, "C19–O20": 1.15}, "bader_charge_e": -0.06, "bader_charges_e": {"Ir1": 0.7, "C2": 0.32, "N6": -0.93, "C7": 0.44, "C8": 0.02, "N12": -0.99, "C13": 0.29, "C17": 0.96, "O18": -1.09, "C19": 0.95, "O20": -1.08}, "work_function_eV": {"the_layer_alone": 6.1, "with_it": 5.48}, "wavenumbers_cm-1": "796i 53 63 69 85 90 98 124 135 203 211 274 293 313 328 337 360 385 403 430 449 485 495 508 512 520 559 583 613 650 733 808 849 1012 1027 1072 1086 1103 1122 1151 1183 1210 1346 1378 1400 1409 1422 1433 1448 1992 2032 2036 2917 2925 2944 2995 3015 3036 3045 3072", "to_the_nearest_spectators_Å": ["H16–C(l) 2.50", "H4–C(l) 2.68", "H10–O(l) 2.75"], "structure_Å": "Ir1 0.00 0.00 2.36; C2 2.72 1.43 2.71; H3 2.66 1.12 3.76; H4 3.78 1.47 2.40; H5 2.29 2.43 2.60; N6 1.98 0.50 1.85; C7 2.49 -0.92 1.79; C8 3.44 -1.31 2.90; H9 3.79 -2.34 2.77; H10 4.34 -0.68 2.88; H11 2.96 -1.22 3.89; N12 1.18 -1.62 1.80; C13 1.22 -3.01 2.09; H14 2.33 -3.85 1.45; H15 1.81 -3.25 2.99; H16 0.22 -3.43 2.17; C17 -0.57 1.63 3.07; O18 -0.87 2.63 3.55; C19 -1.43 -0.90 3.18; O20 -2.15 -1.50 3.85; Ir(s) -0.92 0.99 -0.21; Ir(s) 0.44 -1.40 -0.20; Ir(s) 1.81 1.01 -0.18; Ir(s) 3.18 -1.33 -0.17; Ir(s) 1.80 -3.72 -0.10; C(l) 0.26 -5.90 1.80; C(l) 5.56 3.37 1.79; O(l) 6.83 0.49 2.92"}}, "notes": ["The two faces' tops are bound in unlike ways, so their difference includes a change of path.", "In RPBE the reactant lies above the free molecule at this structure, so barriers and rates from that state mean little there."], "doubts": ["The barrier to getting through the layer from the gas has no estimate here, and may be what limits this step."], "run_times": ["a search for a fragment's layers with the learned potential PET-MAD (212 atoms): 5,103 s on 16 vCPUs (AMD EPYC).", "anneals by molecular dynamics, and relaxations with a learned potential, and not DFT (168 atoms): 141 s on one shared H100.", "relaxations with a learned potential, and not DFT (168 atoms): 1 s on one shared H100.", "rev-vdW-DF2 relaxation of a slab in our DFT code, 4 runs (168 atoms): 200 to 463 s each on 16 vCPUs (AMD EPYC, Intel Xeon).", "a run of our DFT code that needed more memory, 2 runs (168 to 188 atoms): 475 to 608 s each on 16 vCPUs (Intel Xeon).", "rev-vdW-DF2 single point on a slab in our DFT code, with a search for lower electronic states, 2 runs (168 to 188 atoms): 722 to 1,068 s each on 32 vCPUs (AMD EPYC).", "a search for a fragment's poses with the learned potential PET-MAD (170 atoms): 3,272 s on 16 vCPUs (AMD EPYC).", "a search for a step's saddles with the learned potential PET-MAD, 2 runs (170 to 188 atoms): 2,171 to 2,680 s each on 16 vCPUs (Intel Xeon).", "a search for a fragment's poses among spectators with the learned potential PET-MAD (188 atoms): 2,572 s on 16 vCPUs (AMD EPYC).", "rev-vdW-DF2 search for a saddle and its ends in our DFT code, with the learned potential PET-MAD choosing the steps (188 atoms): 5,549 s on 16 vCPUs (Intel Xeon).", "r²SCAN+rVV10 single point on a slab in our DFT code, with a search for lower electronic states, 2 runs (168 to 188 atoms): 873 to 1,482 s each on 16 vCPUs (Intel Xeon).", "optB88-vdW single point on a slab in our DFT code, with a search for lower electronic states, 2 runs (168 to 188 atoms): 376 to 736 s each on 16 vCPUs (Intel Xeon).", "RPBE single point on a slab in our DFT code, with a search for lower electronic states, 2 runs (168 to 188 atoms): 168 to 186 s each on 16 vCPUs (AMD EPYC).", "rev-vdW-DF2 single point on a slab in our DFT code, with a search for lower electronic states (168 atoms): 240 s on 16 vCPUs (Intel Xeon).", "rev-vdW-DF2 force constants of an adsorbate by finite differences in our DFT code, 4 runs (188 atoms): 1,836 to 2,373 s each on 16 vCPUs (AMD EPYC, Intel Xeon)."]}